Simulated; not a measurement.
{"formula": "InGa2Sb3", "space_group": "Cc", "property": "surface energy and band edges", "of": {"face": "(1 1 0)", "terminations": ["half a plane of Sb, with In at 0.81 Å beneath it as cut", "half a plane of Sb, with In at 0.27 Å and Sb at 1.17 Å beneath it as cut"]}, "method": {"name": "r²SCAN+rVV10 on a slab", "program": "dft"}, "notes": ["The cut leaves half of one plane on each side, and a face that ends in a whole plane can have very different values.", "The cut breaks 5.2 In–Sb (2.80 to 2.81 Å) and 3.5 Ga–Sb (2.64 to 2.67 Å) bonds per nm², for the two new faces together.", "The slab's two sides differ, so its energy and stress are their means, and any pair of numbers is in the order of the terminations.", "The slab is bare and stoichiometric. A learned potential (PET-OMat) chose its cut.", "The values leave out spin–orbit coupling.", "The remaining notes are on the crystal's structure and ground state.", "The ground state's two gaps alone don't show whether spin–orbit coupling has inverted the bands.", "With spin–orbit coupling a gap in r²SCAN+rVV10 is usually too narrow, unless the bands are inverted, so it needn't be nearer the real one than the gap without."], "caution": "Some of these results are doubtful; see the notes after them.", "values": {"mean_surface_energy_J_per_m2": null, "ionisation_energy_eV": null, "electron_affinity_eV": null}, "structure": {"cell": {"a": 7.64, "b": 13.249, "c": 7.629, "beta": 109.3}, "sites": [["In", "4a", 0, 0.0855, 0], ["Ga", "4a", 0.0002, 0.4168, -0.0002], ["Ga", "4a", 0.4995, 0.246, 0.9993], ["Sb", "4a", 0.3652, 0.4079, 0.1119], ["Sb", "4a", 0.3684, 0.2412, 0.6294], ["Sb", "4a", 0.3898, 0.0817, 0.1312]], "relaxed_in": "r²SCAN+rVV10", "starting_structure": "a calculated one from the Alexandria database", "slab": {"atoms": 72, "thickness_A": 19.0, "surface_cell": {"a": 7.65, "b": 15.26, "gamma": 80.5}}}, "ground_state": {"method": "r²SCAN+rVV10", "program": "dft", "energy_above_hull_meV_per_atom": 7, "magnetic_order": "none"}, "notes_on_the_results": {"notes": ["As cut, the slab seems to have an electric field inside, from a polar cut or from charge that passes between its sides, and it wasn't relaxed. Another termination of this face needn't have one. Such a field tilts a slab's levels, and makes its energy depend on its thickness. So its figures are unreliable, and none is given as a value.", "The remaining notes are on the crystal's structure and ground state.", "In r²SCAN+rVV10, a gap as narrow as this crystal's is often half the real one, or less."], "on_the_method": {"known_error": "None applies, since it gives no value."}}, "run_times": {"this_property": ["The learned potential PET-OMat, first guess at the structure, which DFT may not use (12 atoms): 8 s on 4 vCPUs (Intel Xeon).", "The learned potential PET-OMat, screening and relaxations of candidate slabs, 5 runs (at most 128 atoms): from 48 s (1 face) to 4.6 min (14 faces) on 16 vCPUs, summing to 9.3 min.", "r²SCAN+rVV10 relaxation in a fixed cell, 6 runs (9 k-points, cell with vacuum): from 29 s (24 atoms, 4 steps) to 1.9 min (60 atoms, 7 steps) on 16 vCPUs, summing to 7.2 min.", "r²SCAN+rVV10 single point, 8 runs: from 15 s (12 atoms, 80 k-points) to 6.8 min (12 atoms, 672 k-points) on 4 vCPUs, summing to 16 min.", "r²SCAN+rVV10 single point (36 atoms, 16 k-points, cell with vacuum): 4 s on one H100 GPU.", "r²SCAN+rVV10 single point, 25 runs: from 14 s (12 atoms, 96 k-points) to 7.5 min (72 atoms, 32 k-points, cell with vacuum) on 16 vCPUs (AMD EPYC), summing to 45 min.", "r²SCAN+rVV10 single point with band energies, 3 runs (cell with vacuum): from 75 s (36 atoms, 16 k-points, bands at 20 k-points) to 4.7 min (60 atoms, 12 k-points, bands at 17 k-points) on 16 vCPUs (AMD EPYC), summing to 9.1 min.", "r²SCAN+rVV10 single point with band energies, 2 runs (12 atoms, bands at 1 k-point): 18 s (36 k-points) and 21 s (4×4×4 k-mesh) on 4 vCPUs.", "HSE06 single point with band energies (12 atoms, 36 k-points, bands at 1 k-point): 40 s on 16 vCPUs (AMD EPYC).", "HSE06 single point, 3 runs (cell with vacuum): from 11 min (24 atoms, 9 k-points) to 35 min (36 atoms, 6 k-points) on 16 vCPUs (AMD EPYC), summing to 80 min.", "Together these used 42 vCPU-hours and 4 s of an H100.", "These runs were for 8 cuts of its faces together."]}}